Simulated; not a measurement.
{"series": "Interstitial Li at the dislocations of GaSb", "what_changes": "the dislocation", "about": "These values are gathered from the members' own records, and the series may have further members that aren't given here. A pair of members is compared in the methods that have both. The methods disagree on it if two put it in opposite orders, each by more than any stated margin, and it's otherwise too close to tell if one is within that margin. Signs are counted likewise. A percentage is null where the mean size is within the margin. Agreement between methods doesn't show that they're right.", "quantities": [{"quantity": "the binding energy at the best place found, with the Fermi level at mid-gap unless a note says otherwise, in eV (positive for attraction)", "methods_and_checks": ["Plane-wave PAW DFT, on periodic arrays of dislocations 1 to 4 nm apart. r²SCAN relaxed the structures, and the other methods are single points. This kind of calculation missed its small check against measurements. In Si, r²SCAN binds neutral O 44% and neutral B 90% more strongly than measured, and neutral Au 53% more weakly, though measurements average over sites. A weaker check of sites, mostly against images of nitride alloys, passed with 9 of 10: in eight cases in GaN, AlN and diamond (four from one experiment) r²SCAN puts the solute on the observed side of the core, as its size alone would, and in GaN it picks the dislocation that gathers more Al, but not the one that gathers more Mg. Binding energies in other hosts, and the charge levels, are unchecked."], "members": [{"member": "90° Shockley partial (Ga core; double period)", "note": "Its charge is +1 at the core and +1 in the perfect crystal. Its record lists doubts."}, {"member": "90° Shockley partial (Sb core; double period)", "note": "Its charge is −1 at the core and +1 in the perfect crystal. In r²SCAN the clean cell would itself take up charge at that Fermi level, so the neutral line isn't the true reference there. Its record lists other doubts."}, {"member": "30° Shockley partial (Ga core)", "note": "Its charge is +1 at the core and +1 in the perfect crystal. Its record lists doubts.", "r²SCAN": 0.48, "HSE06": 0.48, "dielectric-dependent r²SCAN hybrid": 0.5}, {"member": "30° Shockley partial (Sb core)", "note": "Its charge is −1 at the core and +1 in the perfect crystal. Its record lists doubts.", "r²SCAN": 0.28, "HSE06": 0.2, "dielectric-dependent r²SCAN hybrid": 0.3}]}]}